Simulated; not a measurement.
{"formula": "Y2Ni15Ga2", "space_group": "R-3m", "property": "Bader charges", "method": {"name": "r²SCAN, with Bader's analysis of the density", "program": "our DFT code", "known_error": "In our tests on over 100 crystals, our DFT code's and VASP's mean charges of an element differed by 0.01 e in the median, and by about 0.3 e at most, in perchlorates, where our DFT code's match a calculation with all the electrons."}, "notes": ["Sites are numbered by element in the order of the structure's list, and are given only where an element's atoms differ by 0.05 e or more.", "A Bader charge is not an oxidation state: in a salt it's usually smaller, and in an alloy it also counts how the atoms share the space.", "Our own script averages the atoms' charges, and gives any maximum of the density on a bond between two like atoms of a non-metal or metalloid to those atoms.", "Electrons between the atoms, as in an electride, count as an atom's unless the density has a maximum there.", "The remaining notes are on the crystal's structure and ground state.", "r²SCAN can give a metal moments that are too large, or that the real one lacks, and can choose the wrong order."], "values": {"mean_charges_e": {"Y": 1.75, "Ni": -0.27, "Ga": 0.28}, "charges_of_unlike_sites_e": {"Ni1": -0.27, "Ni2": -0.23, "Ni3": -0.31}, "mean_basin_volumes_Å3": {"Y": 14.0, "Ni": 12.4, "Ga": 12.6}}, "structure": {"cell": {"a": 8.261, "c": 12.124}, "sites": [["Y", "6c", 0, 0, 0.3493], ["Ni", "9d", 0.5, 0, 0.5], ["Ni", "18f", 0.2966, 0, 0], ["Ni", "18h", 0.1658, 0.8342, 0.1785], ["Ga", "6c", 0, 0, 0.1034]], "relaxed_in": "r²SCAN", "starting_structure": "a calculated one from the Alexandria database"}, "ground_state": {"method": "r²SCAN", "program": "our DFT code", "energy_above_hull_meV_per_atom": 64, "magnetic_order": "ferromagnetic"}, "run_times": {"this_property": ["Our DFT code, r²SCAN single point with Bader charges (19 atoms, 400 k-points, spin-polarised): 78 s on 16 vCPUs (Intel Xeon)."]}}